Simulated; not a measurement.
{"formula": "BaRuZn2Ga", "space_group": "P4/mmm", "property": "Mössbauer parameters", "of": {"nucleus": "99Ru"}, "method": {"name": "r²SCAN", "program": "dft", "known_error": "In our tests its isomer shifts missed 11 measured ones by 0.06 mm/s on average, of a range of 1.9."}, "notes": ["The parameters are for atoms at rest. Velocities are for the γ ray of 89.4 keV. The coupling is eQVzz, for the excited level's tabulated quadrupole moment Q of +231 mb (Stone, IAEA, INDC(NDS)-0833, 2021).", "The isomer shift is against Ru metal, from the density at the nucleus by a straight line that is fitted to the measured shifts of 11 sites. Four of those are complex ions, which we calculated in salts of our own choice. We haven't compared this nucleus's calculated couplings with measured ones."], "values": {"sites": {"Ru": {"isomer_shift_mm_per_s": -0.26, "quadrupole_coupling_mm_per_s": 0.03, "Vzz_1e21_V_per_m2": 0.43, "asymmetry": 0, "Vzz_axis": "along c (towards a neighbouring Ga)"}}}, "structure": {"cell": {"a": 4.905, "c": 4.776}, "sites": [["Ba", "1a", 0, 0, 0], ["Ru", "1d", 0.5, 0.5, 0.5], ["Zn", "2e", 0, 0.5, 0.5], ["Ga", "1c", 0.5, 0.5, 0]], "relaxed_in": "r²SCAN", "starting_structure": "a calculated one from the Open Quantum Materials Database"}, "ground_state": {"method": "r²SCAN", "program": "dft", "energy_above_hull_meV_per_atom": 0, "magnetic_order": "none"}, "notes_on_the_results": {"notes": ["By Löwdin's projections, Ru's d orbitals hold 7.86 electrons, and dxy + dx²−y² − (dxz + dyz)/2 − dz² is +0.24, with z along the axis of Vzz. These counts move charge from anions to cations, so they compare only between sites with like neighbours, and to about 0.03 electron. A positive imbalance makes Vzz more positive, but uneven p orbitals, which aren't counted, often outweigh it."]}, "run_times": {"this_property": ["r²SCAN single point with electric field gradients, 2 runs (5 atoms): 21 s (1,600 k-points) and 35 s (3,528 k-points) on 4 vCPUs (AMD EPYC).", "r²SCAN single point (5 atoms, 700 k-points): 13 s on 4 vCPUs (AMD EPYC).", "Together these used 4.6 vCPU-minutes."]}}